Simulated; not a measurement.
{"title": "the first reaction of F• near the Ge–Si back bond of (*Si)GeF₃, on Si₀.₅Ge₀.₅(100)-(2×1), with one F on each dimer atom (after 2 F₂), at site 3", "sort": "an etchant's first reaction at a bond", "process": "chemical etching, by neutral molecules or atoms in a vacuum, with no ions, light or solvent", "equation": "the surface + F(g) → F (on the site's own Ge50), with the surface's Ge50–F74 parted, and Si49–F74 formed", "notation": "A star marks an atom that is bound to the rest of the solid, a dot a dangling bond, and (g) one molecule or atom in the gas.", "surface": "Si₀.₅Ge₀.₅(100)-(2×1), with one F on each dimer atom. It was made from the H-ended face, with F in place of each H. The surface had already been through (*Si)₂(*SiF)GeF + F₂(g) → (*Si)₂GeF₂ + *SiF₂. Then came (*Si)₂GeF₂ + F₂(g) → (*Si)GeF₃ + *SiF. Each earlier step gave the lowest such product that a search found, whatever its barrier.", "molecules": ["F, fluorine atom"], "method": {"slab": "The slab was cut from the bulk crystal, with 7 atomic layers and an H-capped back. The lowest 2 layers and their H are held. For this record DFT relaxed all but the 32 held atoms of the slab's 84 (Ge₂₈Si₂₈H₁₆F₁₂), in a periodic cell of 11.07 by 11.07 Å at 90° (1.22 nm²) that is 25 Å high.", "dft": "Plane-wave PAW DFT, with a cutoff of 570 eV (around which the plane waves fade out), a 2×2 mesh of k-points shifted from Γ by 0.5 and 0.5 of a step, Gaussian smearing of 0.01 eV and a dipole correction. Each gas is one molecule in a box, at the same cutoff. Structures were converged on r²SCAN+rVV10's own forces, to 0.03 eV/Å unless a doubt says otherwise, by our optimiser, in which a learned potential only chooses the next point. Each energy is then a single point with a search for lower electronic states, magnetic ones included. The values in HSE06-D3(BJ), rev-vdW-DF2 and RPBE are such single points on r²SCAN+rVV10's structures, and not those methods' own minima or saddles. RPBE has no dispersion term, so can put a state that dispersion binds, as it does a large adsorbed molecule, far too high.", "search": "Paths were searched with the potential PET-MAD (PET-MAD-S 1.6, learned from r²SCAN without spin), with D3(BJ) added. From 2 choices of reacting atoms it relaxed 80 poses with the bonds half made, tried to climb from 3 of them to saddles, and drove the bonds from 10 other starts, and found 5 paths, repeats included. The choices were of these sorts: at the reacting atom; at its neighbour. One of the lowest paths was then tried in DFT. A lower path, or another reaction altogether, may exist. Any barrier between the gas and the path's start wasn't searched for in DFT. Beside those counts, a second search from 23 new starts, with another learned potential, offered DFT no further path. Paths that begin after some other reaction were refused. That was so for 5 of the first search's tries, so another reaction may come first.", "zero_point_terms": "They are harmonic, from the vibrations of 7 atoms at and around the reacting bonds, with all the others held.", "warnings": "The optimiser's points go through the program's interface for dynamics, which can warn of a trajectory's energy whenever the search jumps to an unrelated structure. A real change of electronic state at a given structure shows against its single point, and is then listed as a doubt."}, "known_errors": ["For five abstractions of H from silanes and germane by H or Br atoms in the gas, whose measured activation energies are 0.03 to 0.22 eV, r²SCAN+rVV10 and HSE06-D3(BJ) gave no barrier, and CCSD(T) on r²SCAN+rVV10's paths was 67% too low, so all missed our mark. The highest step of one atom's removal didn't predict the measured activation energies of eight whole etches of Si and SiO₂, and missed our mark. Three of those, all by halogens or their atoms, had a stage for which no path to a stable product was found, and the other five were off by 0.8 eV on average (about 80%).", "In a random 44 steps with a whole barrier, a harder search from another seed moved that by a mean 0.04 eV (3%), and lowered no highest saddle by over 0.05 eV, but in two it found only a barrier 0.3 or 0.5 eV (5 or 48%) higher. Of eight with a partial or stray path, it lowered one by 1.05 eV (75% of those barriers' mean). Of 11 with no barrier, it gave a saddle in one. ", "Energies are electronic ones, extrapolated to no smearing, with no zero-point, thermal or entropy terms and no spin–orbit coupling. They hold for this slab and coverage, and the slab's size wasn't varied for this case.", "A surface that earlier steps prepared may not be in its lowest form. ", "Only this bond was searched, so the etchant may react more easily at another. "], "doubts": ["Semilocal DFT spreads an unpaired electron too widely, which usually lowers a radical's barriers, and can remove them.", "The alloy is one random arrangement, with each layer half Ge and every dimer Si–Ge, whereas Ge gathers at a real face.", "Some of these results are doubtful; see the notes after them."], "reacting_bonds": {"mechanism_searched": "A search for the cleavage of just this bond found no path from the whole etchant and surface. So this one asked only for the radical's binding to either of its atoms, and the equation tells what followed.", "how_the_search_began": "at the reacting atom", "bonds_to_form": ["Ge50–F85"]}, "outcome": "No barrier was found along this path. DFT followed it downhill to the reacted state. It starts 0.12 eV below the reactants apart, with the gas's nearest atom 3.0 Å from one of the surface's.", "values": [{"quantity": "barrier from the path's start to its end", "definition": "No saddle was found, in r²SCAN+rVV10. The other methods didn't test that.", "eV": {"r²SCAN+rVV10": 0.0}}, {"quantity": "reaction energy", "definition": "The energy of the path's end less that of the reactants apart. It's negative where the step releases energy. The product is the minimum in which this path ends, and may not be the lowest.", "eV": {"r²SCAN+rVV10": -3.66, "HSE06-D3(BJ)": -3.28, "rev-vdW-DF2": -3.86, "RPBE": -3.35}, "agreement": "The slab's 3 methods with dispersion agree on the sign, and span 0.58 eV, or 16% of r²SCAN+rVV10's value. RPBE, without dispersion, has the same sign as r²SCAN+rVV10.", "zero_point_term_to_add_eV": {"r²SCAN+rVV10": 0.06}}], "states": {"about": "All of these are r²SCAN+rVV10's, unless a key names another method. An atom's number is its place in the cell, and a bonded neighbour is any atom within about 1.3 times the sum of the covalent radii, which at a saddle can be a mere contact. Energies count from the surface before the step, with any arriving gas far away. Bader's charges are left out where their basins were doubtful, and on a slab with covalent bonds between like atoms, where their signs can mislead. Löwdin's are on another scale, and are too positive by the electrons that their orbitals miss, as their mean shows. Atoms' moments are Hirshfeld's. A slab's gap and edges are those of the whole thin slab at its k-points, surface states and underside included, so they aren't the material's own. Those points omit Γ, so they can overstate even the slab's gap, and serve only to compare states. The dipole is the whole cell's, and is positive where its positive end is on top.", "in_order": [{"state": "the surface before the step", "is": "a minimum", "bonded_neighbours_Å": {"Ge50": "F74 1.70, F83 1.74, F81 1.75, Si42 2.38"}, "loewdin_charges_e": {"Ge50": 1.48, "mean of all atoms": 0.04}, "gap_eV": {"r²SCAN+rVV10": 1.54, "HSE06-D3(BJ)": 1.96}, "band_edges_from_the_vacuum_eV": {"r²SCAN+rVV10": {"highest_filled": -7.15, "lowest_empty": -5.61}, "HSE06-D3(BJ)": {"highest_filled": -7.51, "lowest_empty": -5.55}}, "dipole_e_Å": -1.47}, {"state": "the arriving gas", "is": "an atom of F", "bonded_neighbours_Å": {"F85": "none"}, "loewdin_charges_e": {"F85": 0.0, "mean of all atoms": 0.0}, "moments_muB": {"molecule": 1.0, "F85": 1.0}}, {"state": "the path's start", "is": "no minimum, but the point from which DFT's free relaxation began, as the potential's search placed it", "energy_eV": -0.12, "lengths_Å": {"Ge50–F85": 3.78}}, {"state": "the path's end", "is": "a minimum", "energy_eV": -3.66, "lengths_Å": {"Ge50–F85": 1.7}, "bonded_neighbours_Å": {"Ge50": "F85 1.70, F83 1.74, F81 1.77, Si42 2.40", "F85": "Ge50 1.70"}, "loewdin_charges_e": {"Ge50": 1.47, "F85": -0.43, "mean of all atoms": 0.04}, "moments_muB": {"cell": 1.0, "Ge41": 0.3}, "gap_eV": {"r²SCAN+rVV10": 0.4, "HSE06-D3(BJ)": 0.72}, "dipole_e_Å": -1.55, "other_bonds_since_the_reactants": "Si49–F74 formed, and Ge50–F74 parted"}]}, "structures": {"about": "Positions in Å of the reacting groups and the atoms that hold them, with the vacuum along +z. The minima and saddles are r²SCAN+rVV10's. The slab is periodic in its plane, so two bonded atoms may be printed a cell apart.", "the path's start": "Si42 6.79 6.78 13.85; Ge50 7.04 8.17 15.78; F74 7.91 7.81 17.19; F81 7.32 9.87 15.46; F83 5.36 8.30 16.22; F85 6.67 9.67 19.24", "the path's end": "Si42 6.72 6.74 13.92; Ge50 7.12 8.20 15.78; F74 7.29 5.72 16.62; F81 7.18 9.88 15.23; F83 5.49 8.19 16.37; F85 8.10 8.28 17.16"}, "notes_on_the_results": {"doubts": ["By the path's end, Ge50–F74 parted too. The search didn't ask for that, and the energies include it.", "The single point of the path's end, whose energy is the one used, lies 0.10 eV below the run that made its structure, so the two are probably in different electronic states."]}, "run_times": ["r²SCAN+rVV10 relaxation, with the learned potential PET-MAD choosing the steps, 13 runs (80 to 85 atoms): 42 to 2,129 s each on 16 vCPUs (AMD EPYC, AMD EPYC 9755, Intel Xeon).", "r²SCAN+rVV10 single point, with a search for lower electronic states, 17 runs (80 to 85 atoms): 64 to 1,944 s each on 16 vCPUs (AMD EPYC, Intel Xeon, Intel Xeon 6975P-C).", "search for the lowest product with the learned potential PET-MAD and D3(BJ), 3 runs (82 to 85 atoms): 113 to 259 s each on 16 vCPUs (AMD EPYC, Intel Xeon).", "r²SCAN+rVV10 relaxation of a molecule in the DFT code, with the learned potential PET-MAD choosing the steps, 4 runs (1 to 5 atoms): 16 to 26 s each on 8 vCPUs (AMD EPYC).", "r²SCAN+rVV10 single point of a molecule in the DFT code, with a search for lower electronic states, 4 runs (1 to 5 atoms): 15 to 22 s each on 8 vCPUs (AMD EPYC).", "relaxations with the learned potential PET-MAD and D3(BJ) (84 atoms): 215 s on 8 vCPUs (AMD EPYC).", "search for the step's paths with the learned potential PET-MAD and D3(BJ), 2 runs (85 atoms): 945 to 1,418 s each on 16 vCPUs (AMD EPYC).", "starts for a second search with the learned potential PET-MAD and D3(BJ), 2 runs (85 atoms): 156 to 196 s each on 8 vCPUs (AMD EPYC).", "searches for saddles and their ends with a learned potential, and not DFT, 2 runs (85 atoms): 27 to 41 s each on one shared H100.", "r²SCAN+rVV10 search for saddles and their ends in the DFT code, with the learned potential PET-MAD choosing the steps, 3 runs (85 atoms): 3,384 to 13,241 s each on 16 vCPUs (AMD EPYC, Intel Xeon, Intel Xeon Platinum 8488C).", "first guesses at the step's saddles with the learned potential PET-MAD and D3(BJ) (85 atoms): 222 s on 16 vCPUs (AMD EPYC).", "relaxations with a learned potential, and not DFT (80 atoms): 5 s on one shared H100.", "checks of the proposed structures with the learned potential PET-MAD and D3(BJ) (85 atoms): 49 s on 8 vCPUs (AMD EPYC).", "rev-vdW-DF2 single point of a molecule in the DFT code, with a search for lower electronic states, 2 runs (1 to 5 atoms): 17 to 19 s each on 8 vCPUs (AMD EPYC, Intel Xeon).", "RPBE single point of a molecule in the DFT code, with a search for lower electronic states, 2 runs (1 to 5 atoms): 8 to 11 s each on 8 vCPUs (AMD EPYC).", "HSE06-D3(BJ) single point of a molecule in the DFT code, with a search for lower electronic states, 2 runs (1 to 5 atoms): 10 to 15 s each on 8 vCPUs (AMD EPYC).", "rev-vdW-DF2 single point, with a search for lower electronic states, 4 runs (80 to 85 atoms): 70 to 299 s each on 16 vCPUs (AMD EPYC, Intel Xeon).", "RPBE single point, with a search for lower electronic states, 4 runs (80 to 85 atoms): 70 to 555 s each on 16 vCPUs (AMD EPYC, Intel Xeon).", "HSE06-D3(BJ) single point, with a search for lower electronic states, 3 runs (80 to 85 atoms): 497 to 1,227 s each on 16 vCPUs (AMD EPYC, Intel Xeon).", "r²SCAN+rVV10 force constants by finite differences in the DFT code, 4 runs (80 to 85 atoms): 817 to 2,301 s each on 16 vCPUs (AMD EPYC 9755, Intel Xeon).", "r²SCAN+rVV10 force constants by finite differences in the DFT code, 2 runs (1 to 5 atoms): 24 to 125 s each on 8 vCPUs (AMD EPYC, Intel Xeon).", "HSE06-D3(BJ) single point, with a search for lower electronic states (84 atoms): 19 s on one H200.", "search for open lines to the bond with the learned potential PET-MAD and D3(BJ) (85 atoms): 535 s on 16 vCPUs (AMD EPYC).", "r²SCAN+rVV10 search for a direct attack in the DFT code, with the learned potential PET-MAD choosing the steps, 5 runs (85 atoms): 2,431 to 10,668 s each on 16 vCPUs (AMD EPYC, Intel Xeon)."]}